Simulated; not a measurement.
{"material": "BeO with Zn on 33.3% of the cation sites, stress-free", "series": ["BeO with n Zn on cation sites, in a cell of 48 formula units, stress-free: the number n changes"], "method": "Plane-wave PAW DFT in our DFT code, with static nuclei, in a neutral periodic cell of 48 formula units, Be32Zn16O48. Structures were searched with the learned potential PET-MAD, which also proposed the steps, and relaxed on r²SCAN+rVV10's forces at the k-point (¼, ¼, ¼). Values in r²SCAN, PBEsol and LDA are each relaxed again in that functional, on its own lattice, and HSE06's are single points on the r²SCAN+rVV10 structures. Energies, gaps and charges are taken on four k-points that include Γ, after a search for lower electronic states, which also tries spin in the main method, and in the others if the gap is narrow. A gap is between the last filled and the first empty level there, a defect's included. The smooth cutoff is centred at 570 eV, or 510 eV in HSE06. The cell's size and c/a are free, and it keeps its hexagonal or cubic shape. The cations are in one fixed quasi-random arrangement. Coordinations are Hoppe's effective ones, with their weighted bond lengths. The layered structure is the wurtzite's own cell, relaxed with each column's mean buckling held at zero, so it needn't be a minimum. Rock salt and zinc blende have a quasi-random arrangement of their own. Two cells' levels are lined up by the mean electrostatic potential at their O atoms. There is no vibrational, surface or interface energy.", "known_errors": ["The checks against measurements give mean differences, for r²SCAN+rVV10 unless another method is named. Our marks were set beforehand. A value's is in brackets, and changes between compositions or stresses have to be within 50% of their size, with 80% going the right way.", "The lattice constant a, against AlScN and GaScN films: 0.8% off on 13 values (mark 1%); the changes are 31% off; 9 of 9 go the right way. This met our marks.", "The ratio c/a, against AlScN, AlBN, GaScN and ZnMgO films: 0.9% off on 20 values (mark 1.5%); the changes are 33% off; 12 of 12 go the right way. This met our marks.", "The HSE06 gap, against AlScN, AlBN, AlYN and ZnMgO films: 12% off on 13 values (mark 10%); the changes are 39% off; 7 of 8 go the right way. This missed our marks.", "The dopant's share past which rock salt is lower than wurtzite, against where it first appears in films: 33% off on 4 values (mark 25%). This missed our marks. It's 49% against 35 to 40% in AlScN, 37% against 58% in ZnMgO, and 19% against 30% in AlCrN.", "Other dopants weren't checked, nor the effects of vacancies or strain.", "VASP's r²SCAN+rVV10 differs by 1% on 7 energies (of 339 meV per formula unit on average).", "In undoped crystals, on 33 energies (of 350 meV per formula unit on average), the differences from the RPA are 3% for r²SCAN+rVV10, 5% for r²SCAN, 9% for PBEsol, 6% for LDA and 4% for HSE06.", "A doped cell's stress-free phases are searched twice, the second time harder. So a lower form may remain.", "Another quasi-random arrangement of the dopants changed 36 energies between phases by 5% on average, and 27 meV per formula unit at most."], "energy_over_the_wurtzite_phase_meV_per_formula_unit": {"layered hexagonal (held flat)": {"r²SCAN+rVV10": 259.7, "r²SCAN": 243.9, "PBEsol": 255.2, "LDA": 280.7, "HSE06": 236.3, "methods_agree_on_the_sign": "yes"}, "zinc blende": {"r²SCAN+rVV10": -0.5, "r²SCAN": 0.3, "PBEsol": -2.3, "LDA": -4.0, "HSE06": 3.0, "methods_agree_on_the_sign": "no"}}, "lowest_of_these": {"r²SCAN+rVV10": "zinc blende or wurtzite (within 2 meV)", "r²SCAN": "wurtzite or zinc blende (within 2 meV)", "PBEsol": "zinc blende", "LDA": "zinc blende", "HSE06": "wurtzite"}, "changes": {"from": "BeO, stress-free", "the layered hexagonal (held flat) phase's energy over the wurtzite phase's, in meV per formula unit": {"r²SCAN+rVV10": -30.9, "r²SCAN": -21.1, "PBEsol": -42.3, "LDA": -54.4, "HSE06": -23.1, "methods_agree_on_the_sign": "yes"}, "the zinc blende phase's energy over the wurtzite phase's, in meV per formula unit": {"r²SCAN+rVV10": -14.1, "r²SCAN": -13.9, "PBEsol": -15.7, "LDA": -16.3, "HSE06": -12.8, "methods_agree_on_the_sign": "yes"}, "the wurtzite phase's gap, in eV": {"r²SCAN+rVV10": -4.6, "r²SCAN": -4.59, "PBEsol": -4.22, "LDA": -4.45, "HSE06": -4.34, "methods_agree_on_the_sign": "yes"}, "the wurtzite phase's last filled and first empty levels, in eV": {"HSE06": [0.71, -3.63]}}, "phases": {"wurtzite": {"search": "PET-MAD relaxed 51 starts, of which 51 kept this phase, and r²SCAN+rVV10 refined 2.", "r²SCAN+rVV10": {"a_A": 2.867, "c_A": 4.649, "c_over_a": 1.621, "mean_u": 0.3778, "least_and_most_buckling_of_a_column_A": [0.37, 0.71], "volume_per_cation_site_A3": 16.54, "by_element": {"Be": {"coordination": 3.9, "bond_A": 1.67, "bader_charge_e": 1.76}, "Zn": {"coordination": 4.0, "bond_A": 1.931, "bader_charge_e": 1.28}, "O": {"coordination": 3.4, "bond_A": 1.707, "bader_charge_e": -1.6}}}, "r²SCAN": {"a_A": 2.873, "c_A": 4.658}, "PBEsol": {"a_A": 2.871, "c_A": 4.659}, "LDA": {"a_A": 2.839, "c_A": 4.612}, "gap_eV": {"r²SCAN+rVV10": 3.95, "r²SCAN": 3.97, "PBEsol": 3.3, "LDA": 3.49, "HSE06": 5.28}}, "layered hexagonal (held flat)": {"r²SCAN+rVV10": {"a_A": 2.899, "c_A": 4.933, "c_over_a": 1.702, "mean_u": 0.5, "least_and_most_buckling_of_a_column_A": [0.0, 0.0], "volume_per_cation_site_A3": 17.95, "by_element": {"Be": {"coordination": 3.0, "bond_A": 1.592, "bader_charge_e": 1.76}, "Zn": {"coordination": 3.4, "bond_A": 1.908, "bader_charge_e": 1.3}, "O": {"coordination": 2.5, "bond_A": 1.621, "bader_charge_e": -1.61}}}, "r²SCAN": {"a_A": 2.89, "c_A": 5.122}, "PBEsol": {"a_A": 2.908, "c_A": 4.917}, "LDA": {"a_A": 2.889, "c_A": 4.759}, "gap_eV": {"r²SCAN+rVV10": 3.41, "r²SCAN": 3.34, "PBEsol": 2.85, "LDA": 3.08, "HSE06": 4.75}, "last_filled_and_first_empty_levels'_shifts_from_the_wurtzite_phase_eV": {"HSE06": [0.27, -0.26]}}, "rock salt": {"search": "PET-MAD relaxed 27 starts, of which 0 kept this phase, and r²SCAN+rVV10 refined 2.", "not_found": "In r²SCAN+rVV10 it distorted past our own limit of 0.40 Å rms. It ended 0.96 Å rms from that lattice's sites. That end lies at +420.6 meV per formula unit from the wurtzite phase."}, "zinc blende": {"search": "PET-MAD relaxed 51 starts, of which 51 kept this phase, and r²SCAN+rVV10 refined 2.", "r²SCAN+rVV10": {"a_A": 4.041, "volume_per_cation_site_A3": 16.49, "by_element": {"Be": {"coordination": 3.9, "bond_A": 1.668, "bader_charge_e": 1.76}, "Zn": {"coordination": 4.0, "bond_A": 1.931, "bader_charge_e": 1.27}, "O": {"coordination": 3.4, "bond_A": 1.706, "bader_charge_e": -1.6}}}, "r²SCAN": {"a_A": 4.049}, "PBEsol": {"a_A": 4.047}, "LDA": {"a_A": 4.003}, "gap_eV": {"r²SCAN+rVV10": 3.92, "r²SCAN": 3.94, "PBEsol": 3.28, "LDA": 3.47, "HSE06": 5.24}, "last_filled_and_first_empty_levels'_shifts_from_the_wurtzite_phase_eV": {"HSE06": [-0.09, -0.14]}}}, "r²SCAN+rVV10_structure_of_the_wurtzite_phase": {"cell_A": [[8.601, 0.0, 0.0], [0.0, 9.931, 0.0], [0.0, 0.0, 9.297]], "fractional_positions": {"Be": "0.9971 0.0130 0.9893; 0.1626 0.2445 0.9977; 0.9957 0.1578 0.2424; 0.9917 0.0112 0.4999; 0.1474 0.2558 0.5009; 0.9921 0.1702 0.7446; 0.1541 0.4124 0.7504; 0.9926 0.6803 0.2668; 0.1526 0.9295 0.2585; 0.9871 0.4977 0.5138; 0.9904 0.6707 0.7453; 0.1545 0.9208 0.7509; 0.3313 0.1680 0.2611; 0.5097 0.4065 0.2506; 0.5155 0.2506 0.4889; 0.3395 0.4924 0.0043; 0.5045 0.7433 0.9940; 0.5125 0.9210 0.2601; 0.5214 0.7523 0.5076; 0.5088 0.9081 0.7433; 0.8307 0.2454 0.9849; 0.6722 0.1601 0.2601; 0.6785 0.9972 0.5005; 0.8337 0.2488 0.5039; 0.6768 0.1612 0.7349; 0.8309 0.4155 0.7450; 0.6571 0.4974 0.9923; 0.8398 0.9244 0.2625; 0.6789 0.5013 0.5080; 0.8321 0.7501 0.5087; 0.6758 0.6692 0.7454; 0.8395 0.9229 0.7402", "Zn": "0.1583 0.4092 0.2478; 0.9931 0.4900 0.9916; 0.1563 0.7566 0.0078; 0.1613 0.7581 0.4978; 0.3374 0.9912 0.0123; 0.5060 0.2495 0.0091; 0.3417 0.0043 0.4916; 0.3277 0.1637 0.7383; 0.5055 0.4120 0.7436; 0.3412 0.6706 0.2418; 0.3359 0.4917 0.4924; 0.3336 0.6730 0.7553; 0.6672 0.9986 0.0032; 0.8335 0.4082 0.2554; 0.8263 0.7583 0.0015; 0.6676 0.6653 0.2541", "O": "0.9961 0.0030 0.1837; 0.1621 0.2258 0.1810; 0.9913 0.1712 0.4328; 0.1349 0.4127 0.4532; 0.9992 0.0096 0.6807; 0.1395 0.2568 0.6800; 0.9971 0.1748 0.9312; 0.1834 0.4029 0.9384; 0.9953 0.5330 0.1945; 0.1479 0.7686 0.2181; 0.9768 0.6565 0.4449; 0.1402 0.9407 0.4295; 0.9937 0.4999 0.6957; 0.1412 0.7628 0.7042; 0.9931 0.6645 0.9141; 0.1453 0.9349 0.9264; 0.3380 0.0022 0.2231; 0.5050 0.2408 0.2157; 0.3280 0.1971 0.4380; 0.5313 0.4112 0.4327; 0.3339 0.9709 0.6984; 0.5229 0.2339 0.6640; 0.3165 0.1719 0.9440; 0.4971 0.4312 0.9461; 0.3538 0.4815 0.1862; 0.5100 0.7802 0.1684; 0.3628 0.6821 0.4513; 0.5305 0.9073 0.4366; 0.3063 0.4878 0.6971; 0.5253 0.7540 0.6830; 0.3449 0.6554 0.9670; 0.5030 0.8917 0.9179; 0.6718 0.0023 0.2108; 0.8316 0.2285 0.1743; 0.6757 0.1631 0.4381; 0.8319 0.4129 0.4624; 0.6722 0.9982 0.6826; 0.8333 0.2485 0.6832; 0.6810 0.1717 0.9122; 0.8068 0.4037 0.9264; 0.6514 0.4883 0.1705; 0.8492 0.7706 0.2078; 0.6742 0.6639 0.4600; 0.8380 0.9195 0.4448; 0.6870 0.5110 0.6835; 0.8340 0.7560 0.6883; 0.6526 0.6551 0.9286; 0.8536 0.9333 0.9157"}}, "run_times": ["one phase's search with PET-MAD, and its r²SCAN+rVV10 relaxations in our DFT code, 6 runs (96 atoms): 102 to 1,013 s each on 8 vCPUs (AMD EPYC 9755, Intel Xeon).", "one route's r²SCAN+rVV10 relaxations and elastic bands in our DFT code, with starts and steps from PET-MAD (96 atoms): 732 s on 8 vCPUs (AMD EPYC 9755).", "r²SCAN+rVV10 single points in our DFT code, with a search for lower electronic states and Bader charges (96 atoms): 336 s on 8 vCPUs (AMD EPYC 9755).", "the phases, bands and saddle relaxed again in r²SCAN, in our DFT code, with steps from PET-MAD (96 atoms): 505 s on 8 vCPUs (AMD EPYC 9755).", "r²SCAN single points in our DFT code, with a search for lower electronic states (96 atoms): 74 s on 8 vCPUs (AMD EPYC 9755).", "the phases, bands and saddle relaxed again in PBEsol, in our DFT code, with steps from PET-MAD (96 atoms): 372 s on 8 vCPUs (AMD EPYC 9755).", "PBEsol single points in our DFT code, with a search for lower electronic states (96 atoms): 72 s on 8 vCPUs (AMD EPYC 9755).", "the phases, bands and saddle relaxed again in LDA, in our DFT code, with steps from PET-MAD (96 atoms): 495 s on 8 vCPUs (AMD EPYC 9755).", "LDA single points in our DFT code, with a search for lower electronic states (96 atoms): 43 s on 8 vCPUs (AMD EPYC 9755).", "HSE06 single points in our DFT code, with a search for lower electronic states (96 atoms): 24 s on one H100."]}